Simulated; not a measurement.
{"formula": "Li2Pd", "space_group": "P6/mmm", "property": "pair of antisites", "of": {"defect": "Li and Pd on each other's sites", "charge": 0}, "method": {"name": "r²SCAN supercell, relaxed in a fixed cell", "program": "dft", "known_error": "It wasn't checked against measurement; in our tests larger cells changed it by up to 0.52 eV, and may change it by more where the two atoms aren't neighbours or leave their sites."}, "structure": {"cell": {"a": 4.224, "c": 2.682}, "sites": [["Li", "2c", "1/3", "2/3", 0], ["Pd", "1b", 0, 0, 0.5]], "relaxed_in": "r²SCAN", "starting_structure": "a measured one from the Crystallography Open Database"}, "values": {"energy_to_exchange_two_nearby_atoms_eV": null}, "ground_state": {"method": "r²SCAN", "program": "dft", "energy_above_hull_meV_per_atom": 0, "magnetic_order": "none"}, "notes_on_the_results": {"notes": ["Its energy isn't settled. The crystal itself has a lower form, into which the defect lets it relax. With both atoms back on their own sites, the supercell of 72 atoms relaxes to 5 meV per atom under the crystal, or 0.32 eV in all. There Li has moved furthest, by 0.34 Å, and to within 0.1 Å the space group is P-3m1. In a metal, so small a gain may come from the sampling of k-points. In a supercell of 72 atoms that repeats every 10.9 Å, the calculation gave 0.64 eV for the exchange of Li–Pd (2.78 Å). The swap is set against the supercell relaxed without it, which lies 0.32 eV under the undistorted crystal. A lone swap's energy in this crystal may be very different, so nothing here counts as a value. A learned potential (PET-OMat) finds the crystal itself ready to distort, as DFT does, so DFT started from the undistorted crystal. Other minima weren't looked for, and one may be lower."]}, "run_times": {"this_property": ["The learned potential PET-OMat, relaxations of a supercell with an antisite pair (72 atoms, 1 defect position): 33 s on 16 vCPUs (AMD EPYC).", "r²SCAN relaxation in a fixed cell, 2 runs (72 atoms, 16 k-points): 69 s (5 steps) and 89 s (6 steps) on 16 vCPUs (Intel Xeon).", "r²SCAN single point, 4 runs (72 atoms): from 1.7 min (16 k-points, spin-polarised) to 6.3 min (144 k-points) on 16 vCPUs (Intel Xeon), summing to 15 min.", "r²SCAN single point, 2 runs (3 atoms): 10 s (384 k-points) and 27 s (3,456 k-points) on 4 vCPUs (Intel Xeon).", "Together these used 5.0 vCPU-hours.", "Its runs, timed or not, include those on the perfect crystal."]}}